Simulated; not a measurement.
{"material": "amorphous SiO₂/largely crystalline HfO₂ with an oxide layer of 75% Mo and 25% Dy", "family": "dipole layers between amorphous silica and largely crystalline hafnia", "design": {"dopant": "Mo", "codopant": "Dy", "share": 25}, "added_cations_1e14_per_cm2": {"Dy": 1.81, "Mo": 5.44}, "method": "Learned potentials made this structure. NEP89 quenched the two films, and PET-MAD relaxed them, and then, with every mass set to 25 u, melted the middle of the stack at 5000 K, held it at 3200 K for 4.5 ps, cooled it to 1400 K in 9 ps and then to 100 K, and relaxed it. r²SCAN in our DFT code at 500 eV (PAW, Γ point, dipole correction) then relaxed it for up to 12 steps, towards 0.12 eV/Å. Atoms tagged 0 stayed where the potentials put them, and those tagged 2 moved as one body. The undoped stacks' and crystalline oxides' values were calculated beforehand in our DFT code, with the same PAW files. A threshold shift is the vacuum step of a blank, which is the same stack with a layer of HfO₂, less this stack's. The learned potential is poor for open 4f shells, so it melted Y in place of Dy, and only the DFT relaxation tells the two apart. There Dy is trivalent, with its 4f electrons held in the core, so their levels are left out of the gap.", "check_against_measurements": "This method missed its check: for six elements, differences between mean shifts were 0.32 V off, where 0.25 was allowed and predicting no change gives 0.44. That supports a large change's direction, and not its size. The other quantities are unchecked. Measured with Dy alone, in other stacks: about −0.25 V from a 1 nm cap, of which an unknown share reached the interface (Van Elshocht et al., Journal of Vacuum Science and Technology B 27, 209, 2009). No measured shift was compared for Mo.", "limits": "There is no silicon channel, gate metal or fixed charge, and the layer was put at the interface by hand. The potentials have no explicit long-range electrostatics. PET-MAD's energies favour large dipoles more than r²SCAN's do, so it probably exaggerates differences between layers. The slab's free faces can set its gap. The melt's height is fixed by an assumed volume for each oxide, which the added thickness mostly repeats.", "note": "This is one small glass. Its step scatters from glass to glass by 0.6 to 1.2 V, depending on the layer, so only the mean of many is a prediction. A state's shares are as our DFT code divides it among the atoms, and another division would give other shares.", "caution": "Some of these results are doubtful; see the notes after them.", "zero_of_the_shifts": "The blank only adds HfO₂ to HfO₂, which should shift nothing, yet its vacuum step lies 0.26 ± 0.05 V from that of the stack with no layer, for an unknown cause. So the zero of these shifts is unsure by about that much, and those from the blank were mostly more negative than the measured ones. This layer's mean shift is negative from the blank and positive from the stack with no layer, so the calculation doesn't show which way it moves a threshold.", "threshold_shift_of_all_cells_V": {"mean": -0.153, "standard_error": 0.077, "cells": 123, "mean_from_the_stack_with_no_layer": 0.105}, "r2SCAN": {"vacuum_step_hafnia_less_silica_eV": -1.433, "slab_gap_eV": 2.337, "highest_filled_state_shares": {"O": 0.94, "Si": 0.0, "Hf": 0.06, "Mo": 0.0, "Dy": 0.0}, "lowest_empty_state_shares": {"O": 0.39, "Si": 0.01, "Hf": 0.02, "Mo": 0.57, "Dy": 0.02}, "threshold_shift_V": 0.468, "largest_force_left_eV_per_angstrom": 0.088, "dopants": {"Dy": {"effective_coordination_number": 4.32, "oxygen_bond_angstrom": 2.185, "share_of_its_oxygens_on_Si": 0.33, "share_of_its_oxygens_on_Hf": 0.0}, "Mo": {"effective_coordination_number": 4.16, "oxygen_bond_angstrom": 1.796, "share_of_its_oxygens_on_Si": 0.08, "share_of_its_oxygens_on_Hf": 0.54}}, "Si_O_Si_bridges": 45, "oxygens_on_one_Si": 6, "O_O_bonds": 0}, "HSE06_on_that_structure": {"vacuum_step_hafnia_less_silica_eV": -1.522, "slab_gap_eV": 3.383}, "structure_from_the_learned_potentials": {"cell_angstrom": [10.5, 10.5, 30.0], "elements": "O Si Si Si O O O Si O O O O O O O Si O O Si Si O O Si O O Si O O Si O Si O Si O Si O O O Si O O O O O Si Si O O O Si O O O O Si O O Si O O O O O Si O Si O Si Si Si O O O O Hf O O O Hf Hf O Hf O Hf Hf O O Hf O O O O Hf O O O O Hf Hf O O O Hf O O Hf O O O O Hf O Hf Hf O O Hf Hf Hf O O O O O O O O O Hf O O Hf Hf Hf Hf O O O O Hf O O O O Mo O O O Mo Dy O O O Mo Mo O O O O O O O O O O O O O Mo Mo O O Dy", "tags": "00010101100101010011101101110001011110000001000010010101011110101100010112121211111222221212111212222222112122211212121121221211112122121122211111111111111111111111111111111", "positions_angstrom": [[7.743, 0.365, 5.368], [9.655, 6.299, 7.986], [7.18, 1.645, 6.243], [9.384, 9.126, 12.827], [1.966, 5.513, 5.57], [2.643, 3.842, 9.469], [10.245, 7.582, 7.201], [2.208, 9.219, 10.079], [1.636, 0.127, 10.683], [6.762, 8.245, 5.173], [7.498, 1.3, 7.821], [10.053, 1.836, 10.462], [8.402, 5.485, 7.336], [5.774, 9.458, 12.274], [0.429, 5.288, 7.908], [1.721, 2.437, 13.193], [3.124, 0.401, 6.594], [3.268, 7.054, 7.332], [1.887, 9.884, 13.649], [2.101, 4.246, 10.908], [5.376, 4.713, 11.383], [9.973, 4.476, 5.616], [4.433, 5.922, 11.058], [4.736, 7.172, 12.159], [5.882, 6.712, 7.16], [10.083, 8.193, 10.22], [8.294, 10.234, 12.366], [7.15, 9.905, 9.923], [1.796, 0.036, 7.464], [5.55, 1.588, 6.043], [4.544, 6.226, 7.918], [9.977, 9.748, 9.617], [3.195, 3.532, 8.01], [9.38, 6.968, 9.423], [9.974, 3.125, 11.494], [0.146, 2.588, 12.92], [8.518, 3.648, 11.695], [1.057, 1.199, 8.358], [6.973, 10.341, 8.37], [4.412, 6.795, 5.034], [4.245, 4.676, 7.536], [9.366, 8.758, 5.182], [4.045, 2.17, 8.119], [2.841, 5.627, 11.305], [7.913, 9.271, 5.762], [8.308, 4.665, 5.938], [7.144, 5.593, 5.135], [2.264, 9.379, 8.509], [0.487, 4.298, 10.944], [2.872, 6.86, 5.754], [5.365, 10.351, 8.012], [4.652, 6.454, 9.523], [7.734, 9.245, 7.411], [3.741, 9.03, 10.523], [6.051, 6.814, 5.549], [2.538, 3.084, 11.964], [7.751, 3.126, 5.912], [6.921, 10.416, 11.472], [9.456, 10.037, 16.632], [3.22, 9.036, 13.102], [0.428, 9.596, 12.983], [1.903, 3.441, 6.998], [9.355, 8.026, 11.658], [0.908, 4.65, 6.475], [1.2, 7.999, 10.437], [4.356, 8.746, 11.951], [0.64, 10.018, 6.493], [0.274, 8.526, 6.002], [4.538, 0.976, 7.161], [0.367, 0.655, 9.768], [1.712, 7.989, 5.364], [6.389, 1.383, 11.412], [8.652, 4.077, 21.079], [2.184, 5.808, 23.145], [9.819, 2.403, 20.85], [10.157, 2.312, 22.938], [5.86, 9.11, 19.246], [2.184, 9.308, 23.148], [4.689, 2.584, 20.906], [4.722, 5.783, 20.805], [0.653, 6.279, 19.213], [10.0, 5.671, 20.819], [6.891, 0.911, 14.703], [3.65, 9.307, 24.545], [6.314, 0.564, 23.443], [7.43, 2.315, 23.146], [4.902, 5.813, 22.961], [6.314, 7.562, 23.444], [3.813, 4.364, 16.829], [4.945, 0.561, 24.918], [1.407, 5.444, 16.783], [7.76, 4.064, 24.962], [9.773, 9.336, 20.814], [10.373, 7.673, 16.337], [8.431, 2.294, 19.262], [7.427, 9.313, 23.148], [3.574, 7.45, 21.105], [3.65, 2.306, 24.545], [8.907, 2.312, 24.526], [10.199, 7.562, 24.893], [7.759, 0.565, 24.961], [10.155, 5.811, 22.938], [3.649, 5.807, 24.543], [4.902, 9.312, 22.962], [8.782, 7.444, 20.803], [1.08, 9.272, 16.972], [2.502, 7.556, 24.962], [8.714, 0.613, 21.124], [2.502, 4.057, 24.961], [4.945, 7.558, 24.919], [1.07, 0.557, 23.426], [2.233, 7.908, 17.699], [2.074, 7.734, 19.765], [1.07, 4.057, 23.424], [2.015, 0.453, 17.706], [2.502, 0.556, 24.966], [7.283, 4.02, 19.502], [8.907, 5.811, 24.526], [10.06, 6.04, 17.521], [8.862, 5.306, 18.964], [10.2, 4.059, 24.894], [4.645, 9.876, 15.541], [10.197, 0.562, 24.894], [4.945, 4.06, 24.92], [5.824, 0.524, 21.203], [4.903, 2.314, 22.962], [6.097, 4.121, 21.308], [6.193, 5.859, 19.356], [4.754, 9.18, 20.88], [6.11, 7.592, 21.305], [2.185, 2.306, 23.148], [7.269, 7.645, 19.476], [1.069, 7.558, 23.424], [8.906, 9.311, 24.526], [7.218, 0.657, 19.56], [7.429, 5.812, 23.147], [0.768, 7.653, 21.327], [0.589, 9.392, 19.178], [7.76, 7.562, 24.96], [6.314, 4.063, 23.444], [10.155, 9.312, 22.938], [5.911, 2.432, 19.369], [2.979, 9.61, 20.006], [0.668, 4.044, 21.297], [4.05, 3.367, 14.878], [2.223, 3.242, 14.565], [8.351, 9.444, 19.324], [2.209, 0.933, 13.439], [8.631, 8.616, 16.086], [6.542, 3.245, 12.32], [6.827, 6.383, 15.236], [3.905, 6.919, 16.012], [6.905, 8.93, 15.878], [5.826, 0.647, 15.996], [3.074, 5.898, 17.21], [0.816, 0.478, 21.218], [6.748, 0.574, 17.524], [7.13, 3.642, 14.515], [8.928, 8.45, 14.251], [3.593, 4.184, 20.815], [8.275, 7.377, 17.507], [1.769, 9.517, 15.19], [0.61, 2.064, 19.252], [4.687, 2.4, 13.609], [9.24, 4.914, 16.006], [4.627, 4.902, 14.39], [6.865, 4.192, 17.29], [3.458, 6.157, 18.973], [1.767, 0.716, 19.464], [7.467, 4.797, 15.76], [3.197, 1.592, 19.971], [4.832, 2.192, 16.187], [5.242, 7.879, 14.719]]}, "structure_after_r2SCAN": {"cell_angstrom": [10.5, 10.5, 30.0], "elements": "O Si Si Si O O O Si O O O O O O O Si O O Si Si O O Si O O Si O O Si O Si O Si O Si O O O Si O O O O O Si Si O O O Si O O O O Si O O Si O O O O O Si O Si O Si Si Si O O O O Hf O O O Hf Hf O Hf O Hf Hf O O Hf O O O O Hf O O O O Hf Hf O O O Hf O O Hf O O O O Hf O Hf Hf O O Hf Hf Hf O O O O O O O O O Hf O O Hf Hf Hf Hf O O O O Hf O O O O Mo O O O Mo Dy O O O Mo Mo O O O O O O O O O O O O O Mo Mo O O Dy", "tags": "00010101100101010011101101110001011110000001000010010101011110101100010112121211111222221212111212222222112122211212121121221211112122121122211111111111111111111111111111111", "positions_angstrom": [[7.743, 0.365, 5.368], [9.655, 6.299, 7.986], [7.18, 1.645, 6.243], [9.44, 9.214, 12.86], [1.966, 5.513, 5.57], [2.671, 3.869, 9.471], [10.245, 7.582, 7.201], [2.238, 9.239, 10.086], [1.671, 0.149, 10.686], [6.762, 8.245, 5.173], [7.498, 1.3, 7.821], [10.121, 1.877, 10.494], [8.402, 5.485, 7.336], [5.79, 9.562, 12.275], [0.429, 5.288, 7.908], [1.871, 2.463, 13.218], [3.124, 0.401, 6.594], [3.268, 7.054, 7.332], [1.95, 9.94, 13.724], [2.205, 4.253, 10.938], [5.529, 4.823, 11.41], [9.973, 4.476, 5.616], [4.527, 5.979, 11.075], [4.799, 7.243, 12.162], [5.882, 6.712, 7.16], [10.121, 8.206, 10.251], [8.341, 10.29, 12.352], [7.155, 9.961, 9.934], [1.796, 0.036, 7.464], [5.55, 1.588, 6.043], [4.544, 6.226, 7.918], [9.998, 9.766, 9.653], [3.195, 3.532, 8.01], [9.419, 6.981, 9.439], [10.094, 3.136, 11.564], [0.29, 2.563, 12.958], [8.658, 3.693, 11.814], [1.057, 1.199, 8.358], [6.973, 10.341, 8.37], [4.412, 6.795, 5.034], [4.245, 4.676, 7.536], [9.366, 8.758, 5.182], [4.045, 2.17, 8.119], [2.956, 5.618, 11.362], [7.913, 9.271, 5.762], [8.308, 4.665, 5.938], [7.144, 5.593, 5.135], [2.264, 9.379, 8.509], [0.596, 4.321, 11.03], [2.872, 6.86, 5.754], [5.365, 10.351, 8.012], [4.665, 6.475, 9.519], [7.734, 9.245, 7.411], [3.762, 9.066, 10.554], [6.051, 6.814, 5.549], [2.663, 3.055, 11.946], [7.751, 3.126, 5.912], [6.955, 10.492, 11.481], [9.448, 10.189, 16.67], [3.249, 9.054, 13.153], [0.477, 9.71, 13.05], [1.903, 3.441, 6.998], [9.445, 8.074, 11.721], [0.908, 4.65, 6.475], [1.24, 8.012, 10.452], [4.387, 8.809, 11.985], [0.64, 10.018, 6.493], [0.274, 8.526, 6.002], [4.538, 0.976, 7.161], [0.394, 0.675, 9.787], [1.712, 7.989, 5.364], [6.484, 1.481, 11.453], [8.572, 4.251, 21.2], [2.086, 6.002, 23.264], [9.746, 2.57, 20.957], [10.059, 2.506, 23.057], [5.794, 9.309, 19.364], [2.086, 9.502, 23.267], [4.617, 2.771, 21.015], [4.681, 5.967, 20.919], [0.614, 6.459, 19.334], [9.93, 5.832, 20.922], [6.942, 0.999, 14.802], [3.552, 9.501, 24.664], [6.216, 0.758, 23.562], [7.332, 2.509, 23.265], [4.804, 6.007, 23.08], [6.216, 7.756, 23.563], [3.794, 4.502, 16.902], [4.847, 0.755, 25.037], [1.42, 5.652, 16.871], [7.662, 4.258, 25.081], [9.716, 9.516, 20.917], [10.363, 7.816, 16.42], [8.366, 2.464, 19.371], [7.329, 9.507, 23.267], [3.517, 7.629, 21.206], [3.552, 2.5, 24.664], [8.809, 2.506, 24.645], [10.101, 7.756, 25.012], [7.661, 0.759, 25.08], [10.057, 6.005, 23.057], [3.551, 6.001, 24.662], [4.804, 9.506, 23.081], [8.722, 7.613, 20.874], [1.077, 9.428, 17.056], [2.404, 7.75, 25.081], [8.63, 0.794, 21.242], [2.404, 4.251, 25.08], [4.847, 7.752, 25.038], [0.972, 0.751, 23.545], [2.22, 8.075, 17.815], [2.017, 7.918, 19.881], [0.972, 4.251, 23.542], [1.993, 0.6, 17.813], [2.404, 0.751, 25.085], [7.231, 4.198, 19.603], [8.809, 6.005, 24.645], [10.051, 6.195, 17.641], [8.877, 5.386, 19.058], [10.102, 4.253, 25.013], [4.7, 9.947, 15.539], [10.099, 0.756, 25.013], [4.847, 4.255, 25.038], [5.741, 0.72, 21.323], [4.805, 2.508, 23.081], [6.03, 4.308, 21.42], [6.176, 6.048, 19.468], [4.688, 9.374, 20.997], [6.049, 7.795, 21.417], [2.087, 2.5, 23.266], [7.214, 7.857, 19.562], [0.971, 7.752, 23.542], [8.808, 9.505, 24.645], [7.148, 0.846, 19.672], [7.331, 6.006, 23.266], [0.699, 7.857, 21.438], [0.533, 9.551, 19.271], [7.662, 7.756, 25.079], [6.216, 4.257, 23.563], [10.057, 9.506, 23.057], [5.85, 2.621, 19.478], [2.91, 9.802, 20.144], [0.59, 4.219, 21.406], [4.123, 3.576, 14.956], [2.328, 3.368, 14.546], [8.3, 9.644, 19.43], [2.37, 0.974, 13.531], [8.646, 8.743, 16.147], [6.667, 3.344, 12.369], [6.989, 6.521, 15.277], [4.013, 7.09, 16.229], [6.898, 9.001, 16.055], [5.834, 0.737, 16.055], [3.086, 6.047, 17.334], [0.74, 0.653, 21.332], [6.691, 0.717, 17.623], [7.226, 3.746, 14.587], [8.924, 8.616, 14.303], [3.536, 4.38, 20.944], [8.311, 7.531, 17.658], [1.797, 9.584, 15.269], [0.518, 2.201, 19.348], [4.803, 2.673, 13.664], [9.296, 4.995, 16.146], [4.668, 5.159, 14.54], [6.853, 4.378, 17.357], [3.422, 6.283, 19.097], [1.7, 0.882, 19.567], [7.538, 4.91, 15.835], [3.101, 1.803, 20.09], [4.827, 2.282, 16.204], [5.299, 7.908, 14.802]]}, "notes_on_the_results": {"known_limit": "Where our DFT code holds a lanthanide's 4f shell in the core, it uses pslibrary's PAW files with an added f projector. That projector was set by agreement with VASP, so a repeat in VASP isn't wholly independent. "}, "run_times": ["melt and quench of 2 cells with the learned potential PET-MAD, 64 runs (173 atoms): 3,286 to 8,444 s each on 4 vCPUs (AMD EPYC, Intel Xeon).", "r²SCAN relaxation in our DFT code, 126 runs (173 atoms): 131 to 970 s each on 16 vCPUs (AMD EPYC, Intel Xeon).", "HSE06 single point in our DFT code, 4 runs (173 atoms): 811 to 1,374 s each on 16 vCPUs (AMD EPYC, Intel Xeon)."]}